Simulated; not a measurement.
{"material": "amorphous SiO₂/largely crystalline HfO₂ with an oxide layer of 75% Nd and 25% Sr", "family": "dipole layers between amorphous silica and largely crystalline hafnia", "design": {"dopant": "Nd", "codopant": "Sr", "share": 25}, "added_cations_1e14_per_cm2": {"Nd": 5.44, "Sr": 1.81}, "method": "Learned potentials made this structure. NEP89 quenched the two films, and PET-MAD relaxed them, and then, with every mass set to 25 u, melted the middle of the stack at 5000 K, held it at 3200 K for 4.5 ps, cooled it to 1400 K in 9 ps and then to 100 K, and relaxed it. r²SCAN in our DFT code at 500 eV (PAW, Γ point, dipole correction) then relaxed it for up to 12 steps, towards 0.12 eV/Å. Atoms tagged 0 stayed where the potentials put them, and those tagged 2 moved as one body. The undoped stacks' and crystalline oxides' values were calculated beforehand in our DFT code, with the same PAW files. A threshold shift is the vacuum step of a blank, which is the same stack with a layer of HfO₂, less this stack's. The learned potential is poor for open 4f shells, so it melted La in place of Nd, and only the DFT relaxation tells the two apart. There Nd is trivalent, with its 4f electrons held in the core, so their levels are left out of the gap.", "check_against_measurements": "This method missed its check: for six elements, differences between mean shifts were 0.32 V off, where 0.25 was allowed and predicting no change gives 0.44. That supports a large change's direction, and not its size. The other quantities are unchecked. No measured shift was compared for Nd. Measured with Sr alone, in other stacks: the most negative of five caps of unknown dose (Kirsch et al., Applied Physics Letters, 2008), whose shifts were 0.25 to 0.6 V in size (Sivasubramani et al., VLSI Symposium 2007).", "limits": "There is no silicon channel, gate metal or fixed charge, and the layer was put at the interface by hand. The potentials have no explicit long-range electrostatics. PET-MAD's energies favour large dipoles more than r²SCAN's do, so it probably exaggerates differences between layers. The slab's free faces can set its gap. The melt's height is fixed by an assumed volume for each oxide, which the added thickness mostly repeats.", "note": "This is one small glass. Its step scatters from glass to glass by 0.6 to 1.2 V, depending on the layer, so only the mean of many is a prediction. A state's shares are as our DFT code divides it among the atoms, and another division would give other shares.", "caution": "Some of these results are doubtful; see the notes after them.", "zero_of_the_shifts": "The blank only adds HfO₂ to HfO₂, which should shift nothing, yet its vacuum step lies 0.26 ± 0.05 V from that of the stack with no layer, for an unknown cause. So the zero of these shifts is unsure by about that much, and those from the blank were mostly more negative than the measured ones.", "threshold_shift_of_all_cells_V": {"mean": -0.916, "standard_error": 0.079, "cells": 127, "mean_from_the_stack_with_no_layer": -0.652}, "r2SCAN": {"vacuum_step_hafnia_less_silica_eV": -1.475, "slab_gap_eV": 4.405, "highest_filled_state_shares": {"Si": 0.03, "O": 0.94, "Hf": 0.0, "Sr": 0.0, "Nd": 0.03}, "lowest_empty_state_shares": {"Si": 0.0, "O": 0.4, "Hf": 0.6, "Sr": 0.0, "Nd": 0.0}, "threshold_shift_V": -0.457, "largest_force_left_eV_per_angstrom": 1.051, "dopants": {"Nd": {"effective_coordination_number": 5.24, "oxygen_bond_angstrom": 2.353, "share_of_its_oxygens_on_Si": 0.5, "share_of_its_oxygens_on_Hf": 0.42}, "Sr": {"effective_coordination_number": 4.09, "oxygen_bond_angstrom": 2.511, "share_of_its_oxygens_on_Si": 0.44, "share_of_its_oxygens_on_Hf": 0.44}}, "Si_O_Si_bridges": 43, "oxygens_on_one_Si": 10, "O_O_bonds": 0}, "structure_from_the_learned_potentials": {"cell_angstrom": [10.5, 10.5, 29.0], "elements": "Si O O O O Si Si O O O Si O Si O O Si Si O Si Si O O O O O O O Si O O Si O O O O O O O Si O Si Si O O Si O Si O O O O Si O O O O Si O O O Si O O Si O O Si O O Si Si Si O Hf Hf O O O O O O O O Hf O Hf O O O O O Hf O Hf O Hf O O O O O Hf Hf O O Hf Hf O O O O O Hf Hf O O O O Hf Hf O O O O Hf Hf O O O O Hf Hf O O Hf Hf O Hf Hf O O O Hf O Sr O Nd O Nd O Nd O O O O O O Nd Nd O Nd Sr O", "tags": "0000010110110111001010101011001011000011011001010110110111100001101001002212221211111122212121211221211122121112221111221221121112222221122122111111111111111111111", "positions_angstrom": [[2.89, 8.423, 5.705], [7.888, 6.806, 6.053], [8.286, 2.009, 7.031], [9.665, 8.575, 5.557], [4.387, 8.602, 5.129], [0.068, 2.37, 13.813], [6.776, 9.222, 8.586], [3.652, 5.648, 8.765], [4.039, 5.858, 14.199], [8.072, 8.752, 7.722], [6.638, 0.503, 10.934], [3.546, 6.796, 11.611], [1.938, 3.24, 6.772], [7.182, 0.007, 9.496], [9.102, 6.288, 13.14], [9.13, 5.638, 9.871], [1.843, 8.073, 8.246], [3.144, 2.26, 6.292], [9.822, 7.329, 12.147], [1.388, 6.0, 6.247], [6.184, 2.034, 10.564], [4.971, 0.527, 5.54], [6.207, 3.075, 13.866], [1.742, 9.541, 5.347], [7.693, 5.15, 10.367], [8.966, 5.626, 8.241], [9.465, 7.092, 10.547], [0.913, 3.693, 11.179], [0.643, 9.047, 7.705], [0.4, 2.81, 6.468], [10.074, 1.495, 10.122], [2.182, 4.626, 6.009], [5.232, 8.06, 13.107], [10.236, 4.643, 10.568], [7.006, 9.18, 5.294], [5.868, 2.868, 5.984], [1.496, 6.551, 7.778], [10.315, 5.756, 5.949], [2.353, 7.912, 11.425], [6.296, 8.104, 9.597], [8.16, 8.385, 6.128], [9.294, 10.386, 12.221], [0.972, 2.204, 10.574], [10.125, 0.452, 6.077], [8.85, 5.644, 6.618], [8.874, 2.324, 10.758], [0.329, 9.528, 6.167], [2.121, 8.193, 9.835], [4.987, 1.571, 8.043], [10.087, 0.812, 13.334], [3.005, 9.208, 12.212], [9.874, 1.693, 7.049], [5.322, 10.206, 11.427], [4.686, 10.443, 13.994], [2.157, 7.042, 5.269], [9.291, 8.826, 12.674], [4.551, 9.525, 12.684], [2.271, 4.464, 10.791], [0.977, 7.455, 12.147], [5.635, 9.435, 7.459], [4.702, 1.822, 6.451], [6.578, 3.609, 8.345], [3.113, 8.473, 7.322], [4.604, 6.495, 12.877], [0.883, 3.395, 12.794], [1.97, 3.516, 8.357], [2.999, 4.331, 9.336], [10.328, 1.296, 8.534], [8.047, 4.34, 6.154], [5.546, 2.602, 9.171], [7.188, 3.207, 6.876], [5.518, 9.542, 5.846], [3.447, 2.113, 22.043], [10.446, 0.643, 23.436], [1.691, 7.692, 18.224], [6.942, 2.113, 22.047], [5.191, 4.6, 23.813], [5.197, 7.042, 23.864], [3.525, 8.987, 18.267], [5.198, 9.85, 23.809], [0.008, 3.614, 18.202], [8.211, 9.777, 15.372], [8.747, 8.716, 20.217], [3.407, 10.252, 19.816], [9.175, 3.155, 14.073], [0.014, 4.99, 19.694], [10.443, 4.641, 21.856], [10.441, 7.364, 22.051], [10.451, 9.892, 21.852], [3.24, 1.044, 18.116], [1.699, 9.847, 23.807], [5.077, 7.695, 18.278], [3.444, 4.642, 21.857], [3.473, 5.01, 19.609], [10.444, 2.116, 22.05], [6.948, 4.68, 19.786], [8.8, 2.068, 16.478], [3.444, 7.362, 22.053], [8.692, 4.6, 23.811], [8.176, 6.668, 16.586], [6.948, 7.36, 22.044], [1.676, 2.295, 18.67], [8.783, 7.508, 18.313], [1.626, 8.779, 20.025], [1.698, 1.789, 23.859], [3.447, 0.643, 23.434], [5.165, 2.197, 18.33], [8.69, 7.045, 23.871], [5.266, 8.28, 16.338], [5.008, 1.875, 16.338], [7.0, 8.548, 18.334], [3.45, 9.887, 21.852], [6.945, 5.894, 23.44], [8.693, 3.23, 22.338], [5.173, 3.526, 20.158], [3.357, 6.472, 18.051], [5.153, 0.784, 19.858], [0.061, 1.048, 18.186], [6.943, 0.645, 23.438], [8.694, 8.48, 22.336], [5.174, 8.742, 20.17], [1.692, 4.597, 23.812], [8.698, 9.853, 23.804], [5.446, 5.985, 19.378], [8.634, 2.16, 18.455], [1.694, 8.478, 22.335], [1.684, 8.856, 16.453], [1.668, 0.858, 20.124], [8.582, 5.952, 19.587], [5.192, 1.794, 23.866], [5.193, 3.233, 22.338], [5.197, 8.478, 22.337], [1.688, 7.039, 23.865], [6.945, 9.89, 21.855], [10.44, 5.893, 23.441], [6.939, 10.057, 19.726], [1.724, 6.055, 19.897], [1.695, 3.231, 22.336], [3.441, 5.892, 23.443], [8.705, 3.472, 20.177], [8.692, 1.793, 23.865], [6.945, 4.638, 21.856], [10.407, 10.141, 19.777], [0.094, 6.372, 17.997], [9.546, 4.593, 16.076], [4.324, 3.446, 9.754], [7.692, 3.923, 12.323], [10.026, 10.488, 10.795], [5.596, 6.079, 9.84], [10.192, 8.958, 18.099], [10.305, 10.451, 16.037], [1.002, 2.048, 15.093], [6.939, 3.51, 18.158], [1.688, 3.561, 20.215], [8.677, 0.728, 19.935], [6.923, 0.94, 18.144], [3.371, 3.58, 18.195], [7.173, 7.889, 14.92], [6.998, 1.432, 15.144], [5.782, 5.637, 12.187], [3.689, 10.003, 16.093], [4.004, 3.564, 14.67], [7.697, 0.352, 12.188]]}, "structure_after_r2SCAN": {"cell_angstrom": [10.5, 10.5, 29.0], "elements": "Si O O O O Si Si O O O Si O Si O O Si Si O Si Si O O O O O O O Si O O Si O O O O O O O Si O Si Si O O Si O Si O O O O Si O O O O Si O O O Si O O Si O O Si O O Si Si Si O Hf Hf O O O O O O O O Hf O Hf O O O O O Hf O Hf O Hf O O O O O Hf Hf O O Hf Hf O O O O O Hf Hf O O O O Hf Hf O O O O Hf Hf O O O O Hf Hf O O Hf Hf O Hf Hf O O O Hf O Sr O Nd O Nd O Nd O O O O O O Nd Nd O Nd Sr O", "tags": "0000010110110111001010101011001011000011011001010110110111100001101001002212221211111122212121211221211122121112221111221221121112222221122122111111111111111111111", "positions_angstrom": [[2.89, 8.423, 5.705], [7.888, 6.806, 6.053], [8.286, 2.009, 7.031], [9.665, 8.575, 5.557], [4.387, 8.602, 5.129], [-0.02, 2.388, 13.788], [6.776, 9.222, 8.586], [3.659, 5.66, 8.801], [4.342, 6.177, 14.154], [8.072, 8.752, 7.722], [6.556, 0.535, 10.859], [3.422, 6.833, 11.575], [1.938, 3.24, 6.772], [7.126, 0.05, 9.434], [9.152, 6.23, 13.089], [9.159, 5.596, 9.882], [1.843, 8.073, 8.246], [3.144, 2.26, 6.292], [9.778, 7.342, 12.13], [1.388, 6.0, 6.247], [6.233, 2.102, 10.525], [4.971, 0.527, 5.54], [5.92, 2.973, 13.445], [1.742, 9.541, 5.347], [7.732, 5.068, 10.36], [8.966, 5.626, 8.241], [9.444, 7.067, 10.528], [0.944, 3.638, 11.204], [0.643, 9.047, 7.705], [0.4, 2.81, 6.468], [10.081, 1.462, 10.116], [2.182, 4.626, 6.009], [5.203, 8.266, 12.785], [10.289, 4.612, 10.583], [7.006, 9.18, 5.294], [5.868, 2.868, 5.984], [1.496, 6.551, 7.778], [10.315, 5.756, 5.949], [2.242, 7.934, 11.388], [6.298, 8.109, 9.608], [8.16, 8.385, 6.128], [9.182, 10.365, 12.15], [0.982, 2.155, 10.583], [10.125, 0.452, 6.077], [8.85, 5.644, 6.618], [8.898, 2.305, 10.765], [0.329, 9.528, 6.167], [2.019, 8.205, 9.82], [4.987, 1.571, 8.043], [9.878, 0.88, 13.256], [2.834, 9.296, 12.076], [9.874, 1.693, 7.049], [5.123, 10.421, 11.297], [4.315, 10.532, 13.879], [2.157, 7.042, 5.269], [9.259, 8.831, 12.636], [4.35, 9.683, 12.511], [2.316, 4.4, 10.832], [0.924, 7.452, 12.158], [5.635, 9.435, 7.459], [4.702, 1.822, 6.451], [6.578, 3.609, 8.345], [3.113, 8.473, 7.322], [4.646, 6.67, 12.668], [1.057, 3.272, 12.832], [1.97, 3.516, 8.357], [3.004, 4.334, 9.342], [10.328, 1.296, 8.534], [8.047, 4.34, 6.154], [5.538, 2.614, 9.15], [7.188, 3.207, 6.876], [5.518, 9.542, 5.846], [2.498, 2.519, 21.602], [9.497, 1.049, 22.996], [0.739, 8.081, 17.854], [5.993, 2.518, 21.607], [4.242, 5.006, 23.372], [4.248, 7.447, 23.423], [2.478, 9.416, 17.884], [4.249, 10.256, 23.368], [-0.937, 3.959, 17.707], [7.347, 9.906, 15.084], [7.762, 9.129, 19.781], [2.461, 10.693, 19.4], [9.233, 3.383, 13.913], [-0.934, 5.327, 19.251], [9.494, 5.047, 21.415], [9.492, 7.77, 21.61], [9.503, 10.298, 21.411], [2.336, 1.437, 17.688], [0.75, 10.253, 23.366], [4.039, 8.097, 17.972], [2.495, 5.047, 21.417], [2.525, 5.374, 19.194], [9.495, 2.521, 21.609], [6.017, 5.031, 19.336], [7.967, 2.132, 16.024], [2.496, 7.768, 21.613], [7.743, 5.006, 23.371], [7.268, 6.856, 16.32], [6.0, 7.766, 21.604], [0.745, 2.676, 18.177], [7.851, 7.827, 17.955], [0.67, 9.178, 19.66], [0.75, 2.194, 23.419], [2.498, 1.048, 22.994], [4.221, 2.586, 17.858], [7.742, 7.451, 23.43], [4.091, 8.711, 16.074], [4.058, 2.246, 15.863], [6.045, 8.862, 17.855], [2.502, 10.293, 21.412], [5.996, 6.3, 22.999], [7.744, 3.636, 21.898], [4.244, 3.908, 19.728], [2.397, 6.858, 17.686], [4.244, 1.18, 19.402], [-0.827, 1.374, 17.775], [5.995, 1.051, 22.998], [7.745, 8.886, 21.895], [4.226, 9.153, 19.748], [0.743, 5.003, 23.371], [7.75, 10.259, 23.363], [4.511, 6.352, 18.964], [7.736, 2.532, 17.924], [0.745, 8.884, 21.895], [0.747, 9.111, 16.035], [0.739, 1.277, 19.691], [7.655, 6.334, 19.257], [4.243, 2.199, 23.425], [4.245, 3.638, 21.897], [4.249, 8.884, 21.896], [0.739, 7.445, 23.425], [5.996, 10.296, 21.414], [9.491, 6.299, 23.001], [6.014, 10.441, 19.245], [0.767, 6.427, 19.495], [0.746, 3.636, 21.895], [2.493, 6.298, 23.002], [7.786, 3.854, 19.728], [7.744, 2.199, 23.424], [5.997, 5.044, 21.416], [9.476, 10.542, 19.359], [-0.833, 6.725, 17.591], [9.028, 5.352, 15.474], [4.323, 3.442, 9.748], [7.647, 3.747, 12.22], [9.98, 10.456, 10.755], [5.724, 6.025, 9.679], [9.285, 9.281, 17.74], [9.381, 10.628, 15.735], [0.743, 1.853, 15.126], [6.012, 3.833, 17.716], [0.731, 3.933, 19.752], [7.72, 1.13, 19.428], [5.96, 1.264, 17.623], [2.448, 3.965, 17.777], [6.018, 8.158, 15.001], [6.076, 1.4, 15.006], [5.696, 5.697, 11.941], [2.592, 10.506, 15.695], [3.744, 3.819, 13.889], [7.589, 0.29, 12.082]]}, "notes_on_the_results": {"known_limit": "Where our DFT code holds a lanthanide's 4f shell in the core, it uses pslibrary's PAW files with an added f projector. That projector was set by agreement with VASP, so a repeat in VASP isn't wholly independent. "}, "run_times": ["melt and quench of 2 cells with the learned potential PET-MAD, 64 runs (163 atoms): 2,033 to 6,012 s each on 4 vCPUs (AMD EPYC, Intel Xeon).", "r²SCAN relaxation in our DFT code, 127 runs (163 atoms): 137 to 803 s each on 16 vCPUs (AMD EPYC, Intel Xeon).", "HSE06 single point in our DFT code, 4 runs (163 atoms): 498 to 912 s each on 16 vCPUs (AMD EPYC, Intel Xeon)."]}